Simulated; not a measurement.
{"material": "amorphous SiO₂/largely crystalline HfO₂ with an oxide layer of 50% Eu and 50% Rb", "family": "dipole layers between amorphous silica and largely crystalline hafnia", "design": {"dopant": "Eu", "codopant": "Rb", "share": 50}, "added_cations_1e14_per_cm2": {"Eu": 3.63, "Rb": 3.63}, "method": "Learned potentials made this structure. NEP89 quenched the two films, and PET-MAD relaxed them, and then, with every mass set to 25 u, melted the middle of the stack at 5000 K, held it at 3200 K for 4.5 ps, cooled it to 1400 K in 9 ps and then to 100 K, and relaxed it. r²SCAN in VASP at 420 eV (PAW, Γ point, dipole correction) then relaxed it for up to 12 steps, towards 0.12 eV/Å. Atoms tagged 0 stayed where the potentials put them, and those tagged 2 moved as one body. A threshold shift is the vacuum step of a blank, which is the same stack with a layer of HfO₂, less this stack's. The learned potential is poor for open 4f shells, so it melted Y in place of Eu, and only the DFT relaxation tells the two apart. There Eu is trivalent, with its 4f electrons held in the core, so their levels are left out of the gap. Our DFT code has no PAW file of Eu, Gd or Yb with 4f in the core, so VASP calculated these cells. The undoped ones are our DFT code's.", "check_against_measurements": "This method missed its check: for six elements, differences between mean shifts were 0.32 V off, where 0.25 was allowed and predicting no change gives 0.44. That supports a large change's direction, and not its size. The other quantities are unchecked. No measured shift was compared for Eu. No measured shift was compared for Rb.", "limits": "There is no silicon channel, gate metal or fixed charge, and the layer was put at the interface by hand. The potentials have no explicit long-range electrostatics. PET-MAD's energies favour large dipoles more than r²SCAN's do, so it probably exaggerates differences between layers. The slab's free faces can set its gap. The melt's height is fixed by an assumed volume for each oxide, which the added thickness mostly repeats.", "note": "This is one small glass. Its step scatters from glass to glass by 0.6 to 1.2 V, depending on the layer, so only the mean of many is a prediction. A state's shares are of its weight inside VASP's PAW spheres, and another division would give other shares.", "zero_of_the_shifts": "The blank only adds HfO₂ to HfO₂, which should shift nothing, yet its vacuum step lies 0.26 ± 0.05 V from that of the stack with no layer, for an unknown cause. So the zero of these shifts is unsure by about that much, and those from the blank were mostly more negative than the measured ones.", "threshold_shift_of_all_cells_V": {"mean": -1.35, "standard_error": 0.097, "cells": 124, "mean_from_the_stack_with_no_layer": -1.085}, "r2SCAN": {"vacuum_step_hafnia_less_silica_eV": -0.321, "slab_gap_eV": 3.804, "highest_filled_state_shares": {"O": 0.91, "Si": 0.0, "Hf": 0.07, "Rb": 0.01, "Eu": 0.01}, "lowest_empty_state_shares": {"O": 0.43, "Si": 0.24, "Hf": 0.01, "Rb": 0.03, "Eu": 0.28}, "threshold_shift_V": -0.475, "largest_force_left_eV_per_angstrom": 0.107, "dopants": {"Eu": {"effective_coordination_number": 4.58, "oxygen_bond_angstrom": 2.273, "share_of_its_oxygens_on_Si": 0.67, "share_of_its_oxygens_on_Hf": 0.33}, "Rb": {"effective_coordination_number": 5.95, "oxygen_bond_angstrom": 2.988, "share_of_its_oxygens_on_Si": 0.6, "share_of_its_oxygens_on_Hf": 0.6}}, "Si_O_Si_bridges": 41, "oxygens_on_one_Si": 14, "O_O_bonds": 0}, "structure_from_the_learned_potentials": {"cell_angstrom": [10.5, 10.5, 29.0], "elements": "O Si O O Si O O O Si O O O Si Si O O Si O O Si Si Si O O O O O O O Si Si O O Si O Si Si O Si O O O O O O O Si O O Si O Si O Si O Si O O O Si O O O Si O O Si Si O O O O O O Hf O O Hf O Hf O Hf O O Hf O O O O O O Hf O O Hf Hf O O Hf O Hf O O O O O O Hf Hf Hf O Hf O Hf Hf O Hf O O O O Hf O O O Hf Hf O O Hf O O O Hf O O Hf O O O Hf O O O Rb O O O Rb Eu O Eu O O Rb O Eu Rb Eu O", "tags": "1110100111100111100000000110110111001101000010001111101001101001000010112221222212112121221121211111221121111122211211221122122112221211122212211111111111111111", "positions_angstrom": [[0.025, 0.608, 12.779], [1.402, 1.619, 16.152], [5.962, 6.124, 9.054], [5.727, 4.44, 7.195], [4.841, 8.749, 11.435], [9.86, 3.636, 5.796], [4.069, 10.345, 7.534], [9.29, 9.793, 10.177], [0.926, 1.923, 13.052], [6.823, 3.782, 9.54], [5.089, 7.873, 12.736], [3.89, 1.062, 5.192], [5.192, 7.603, 5.98], [6.11, 0.891, 10.708], [0.523, 6.282, 10.278], [3.092, 6.025, 9.2], [1.602, 6.787, 9.143], [2.062, 2.992, 5.544], [9.553, 6.292, 5.954], [6.739, 4.906, 8.353], [4.602, 10.347, 5.989], [10.162, 10.208, 6.422], [0.714, 2.523, 7.732], [4.682, 3.587, 5.108], [3.867, 2.398, 7.45], [8.158, 9.176, 14.178], [2.363, 1.619, 12.278], [0.279, 1.008, 5.624], [8.85, 2.266, 8.795], [8.589, 8.671, 9.288], [3.622, 2.554, 5.831], [8.339, 3.834, 13.582], [4.976, 1.591, 11.664], [5.919, 9.992, 16.609], [6.201, 0.14, 6.156], [4.479, 6.776, 8.823], [9.929, 6.959, 11.296], [0.528, 1.392, 10.138], [4.22, 1.172, 8.476], [3.208, 1.121, 9.767], [7.399, 4.626, 5.22], [4.439, 8.884, 5.282], [8.222, 4.952, 7.667], [5.248, 6.187, 5.185], [5.694, 1.154, 9.165], [1.017, 6.368, 7.661], [5.783, 4.693, 5.603], [9.318, 7.638, 8.289], [1.736, 8.368, 9.335], [9.41, 4.154, 12.482], [3.538, 9.843, 11.605], [3.501, 0.991, 11.38], [6.905, 0.779, 16.506], [8.778, 4.847, 6.12], [6.175, 9.82, 11.182], [7.301, 9.563, 6.659], [8.658, 9.953, 5.88], [9.595, 5.809, 12.394], [10.489, 8.308, 12.012], [10.303, 7.266, 7.045], [7.529, 1.6, 10.995], [10.142, 0.188, 7.976], [4.367, 7.405, 7.35], [8.077, 2.863, 10.048], [7.586, 9.566, 8.262], [0.325, 8.695, 6.391], [10.347, 1.604, 8.743], [0.586, 2.57, 6.116], [0.344, 3.378, 12.643], [6.732, 8.081, 6.257], [4.856, 9.625, 15.493], [4.636, 7.945, 10.03], [8.714, 9.479, 21.878], [5.214, 6.756, 22.077], [1.715, 8.23, 23.463], [3.448, 8.061, 20.017], [3.456, 1.835, 23.887], [10.461, 0.394, 22.357], [5.207, 4.227, 21.881], [10.461, 5.643, 22.364], [2.949, 1.224, 16.456], [5.216, 8.23, 23.468], [3.447, 5.313, 20.186], [5.299, 2.409, 18.24], [6.962, 0.392, 22.364], [5.178, 5.159, 18.149], [6.96, 1.832, 23.892], [6.988, 2.867, 20.04], [10.464, 9.526, 23.83], [1.712, 6.756, 22.075], [7.198, 8.046, 19.577], [8.68, 4.09, 19.727], [1.711, 1.506, 22.071], [8.637, 2.602, 18.157], [8.708, 2.979, 23.468], [1.778, 9.209, 19.769], [3.655, 0.083, 20.174], [1.709, 0.302, 18.561], [7.042, 1.413, 18.59], [6.74, 6.111, 16.118], [1.709, 2.978, 23.464], [6.967, 9.526, 23.84], [1.615, 5.358, 18.141], [0.022, 2.905, 19.839], [3.464, 7.086, 23.887], [5.14, 7.674, 18.292], [5.209, 10.321, 18.114], [5.192, 3.967, 19.724], [10.37, 1.355, 18.502], [3.439, 6.608, 18.156], [10.461, 1.831, 23.888], [3.462, 5.643, 22.362], [8.713, 6.757, 22.076], [3.568, 1.235, 18.402], [1.664, 4.14, 19.757], [8.711, 1.509, 22.075], [0.062, 6.722, 18.405], [9.795, 7.699, 16.893], [3.466, 9.528, 23.839], [10.465, 7.084, 23.891], [3.21, 2.834, 19.556], [8.712, 9.276, 19.874], [5.219, 9.477, 21.882], [5.212, 1.505, 22.078], [6.898, 5.351, 20.133], [8.715, 8.23, 23.465], [6.961, 5.642, 22.365], [10.461, 5.424, 20.24], [6.893, 8.678, 16.743], [3.461, 0.392, 22.361], [6.952, 4.274, 23.842], [1.718, 9.477, 21.878], [10.38, 0.175, 20.278], [5.208, 2.98, 23.467], [6.939, 0.094, 20.209], [10.393, 8.139, 19.83], [5.222, 9.026, 19.796], [8.703, 4.229, 21.884], [6.966, 7.082, 23.893], [1.709, 4.227, 21.881], [6.805, 6.478, 18.05], [10.454, 4.274, 23.838], [3.457, 4.277, 23.839], [8.752, 5.536, 18.268], [2.086, 8.912, 15.414], [1.309, 2.134, 14.616], [8.753, 10.488, 18.27], [3.705, 6.8, 16.201], [9.903, 4.658, 15.731], [8.747, 9.883, 12.388], [1.803, 7.923, 18.139], [1.003, 9.86, 10.655], [0.196, 0.502, 16.367], [8.947, 3.829, 10.948], [6.56, 5.603, 11.918], [0.986, 2.684, 17.319], [8.902, 9.504, 16.138], [6.262, 3.37, 15.517], [5.467, 7.556, 15.125], [8.454, 7.493, 10.574]]}, "structure_after_r2SCAN": {"cell_angstrom": [10.5, 10.5, 29.0], "elements": "O Si O O Si O O O Si O O O Si Si O O Si O O Si Si Si O O O O O O O Si Si O O Si O Si Si O Si O O O O O O O Si O O Si O Si O Si O Si O O O Si O O O Si O O Si Si O O O O O O Hf O O Hf O Hf O Hf O O Hf O O O O O O Hf O O Hf Hf O O Hf O Hf O O O O O O Hf Hf Hf O Hf O Hf Hf O Hf O O O O Hf O O O Hf Hf O O Hf O O O Hf O O Hf O O O Hf O O O Rb O O O Rb Eu O Eu O O Rb O Eu Rb Eu O", "tags": "1110100111100111100000000110110111001101000010001111101001101001000010112221222212112121221121211111221121111122211211221122122112221211122212211111111111111111", "positions_angstrom": [[-0.024, 0.682, 12.921], [1.569, 1.852, 16.102], [5.958, 6.122, 9.05], [5.727, 4.44, 7.195], [4.905, 8.783, 11.375], [9.86, 3.636, 5.796], [4.069, 10.345, 7.534], [9.284, 9.794, 10.166], [0.925, 1.984, 13.066], [6.813, 3.777, 9.525], [5.213, 7.905, 12.649], [3.89, 1.062, 5.192], [5.192, 7.603, 5.98], [6.115, 0.962, 10.678], [0.511, 6.312, 10.285], [3.09, 6.039, 9.223], [1.597, 6.794, 9.148], [2.062, 2.992, 5.544], [9.553, 6.292, 5.954], [6.739, 4.906, 8.353], [4.602, 10.347, 5.989], [10.162, 10.208, 6.422], [0.714, 2.523, 7.732], [4.682, 3.587, 5.108], [3.867, 2.398, 7.45], [8.028, 9.1, 14.133], [2.302, 1.555, 12.218], [0.279, 1.008, 5.624], [8.839, 2.257, 8.751], [8.585, 8.666, 9.287], [3.622, 2.554, 5.831], [8.242, 3.794, 13.423], [4.97, 1.656, 11.629], [6.027, 10.286, 16.532], [6.201, 0.14, 6.156], [4.479, 6.776, 8.823], [9.895, 6.979, 11.301], [0.49, 1.422, 10.157], [4.22, 1.172, 8.476], [3.21, 1.112, 9.758], [7.399, 4.626, 5.22], [4.439, 8.884, 5.282], [8.222, 4.952, 7.667], [5.248, 6.187, 5.185], [5.702, 1.201, 9.134], [1.017, 6.368, 7.661], [5.783, 4.693, 5.603], [9.318, 7.638, 8.289], [1.745, 8.376, 9.316], [9.386, 4.166, 12.415], [3.605, 9.858, 11.592], [3.512, 1.001, 11.372], [6.966, 1.109, 16.443], [8.778, 4.847, 6.12], [6.199, 9.887, 11.12], [7.301, 9.563, 6.659], [8.658, 9.953, 5.88], [9.57, 5.82, 12.388], [10.444, 8.33, 12.018], [10.303, 7.266, 7.045], [7.54, 1.653, 10.978], [10.142, 0.188, 7.976], [4.367, 7.405, 7.35], [8.099, 2.894, 10.006], [7.586, 9.566, 8.262], [0.325, 8.695, 6.391], [10.347, 1.604, 8.743], [0.586, 2.57, 6.116], [0.327, 3.408, 12.586], [6.732, 8.081, 6.257], [5.026, 9.89, 15.366], [4.66, 7.988, 9.978], [8.846, 9.711, 21.77], [5.347, 6.988, 21.969], [1.848, 8.463, 23.354], [3.583, 8.317, 19.918], [3.589, 2.067, 23.778], [10.594, 0.626, 22.248], [5.34, 4.459, 21.772], [10.594, 5.875, 22.255], [3.124, 1.483, 16.407], [5.349, 8.462, 23.359], [3.585, 5.55, 20.097], [5.418, 2.618, 18.218], [7.095, 0.624, 22.256], [5.293, 5.35, 18.077], [7.093, 2.064, 23.784], [7.141, 3.122, 19.934], [10.597, 9.758, 23.722], [1.845, 6.988, 21.967], [7.354, 8.289, 19.504], [8.847, 4.309, 19.647], [1.844, 1.739, 21.962], [8.797, 2.841, 18.086], [8.841, 3.211, 23.359], [1.912, 9.426, 19.673], [3.785, 0.317, 20.099], [1.846, 0.535, 18.496], [7.199, 1.672, 18.498], [6.979, 6.311, 16.159], [1.841, 3.21, 23.356], [7.1, 9.758, 23.732], [1.784, 5.588, 18.057], [0.175, 3.15, 19.736], [3.596, 7.318, 23.778], [5.302, 7.873, 18.26], [5.269, 10.534, 18.02], [5.308, 4.175, 19.656], [10.508, 1.594, 18.413], [3.597, 6.83, 18.056], [10.593, 2.063, 23.78], [3.595, 5.875, 22.253], [8.846, 6.989, 21.968], [3.692, 1.464, 18.373], [1.809, 4.387, 19.68], [8.844, 1.741, 21.966], [0.238, 6.934, 18.299], [9.994, 7.84, 16.731], [3.599, 9.76, 23.73], [10.598, 7.316, 23.783], [3.338, 3.075, 19.494], [8.844, 9.536, 19.777], [5.352, 9.709, 21.773], [5.345, 1.737, 21.97], [7.017, 5.583, 20.034], [8.848, 8.462, 23.356], [7.094, 5.874, 22.257], [10.634, 5.667, 20.144], [7.026, 9.0, 16.733], [3.594, 0.625, 22.252], [7.084, 4.506, 23.733], [1.851, 9.71, 21.769], [10.49, 0.422, 20.174], [5.341, 3.212, 23.358], [7.076, 0.339, 20.096], [10.509, 8.396, 19.666], [5.357, 9.263, 19.706], [8.835, 4.461, 21.775], [7.099, 7.314, 23.784], [1.841, 4.459, 21.773], [6.931, 6.66, 18.1], [10.587, 4.506, 23.729], [3.59, 4.51, 23.73], [8.912, 5.792, 18.252], [2.304, 9.113, 15.373], [1.48, 2.311, 14.543], [8.894, 10.734, 18.156], [3.939, 7.014, 16.133], [9.511, 4.862, 15.688], [8.656, 10.004, 12.38], [1.962, 8.149, 18.046], [1.041, 9.87, 10.708], [0.372, 0.726, 16.31], [8.999, 3.886, 10.844], [6.472, 5.518, 11.924], [1.127, 2.926, 17.239], [9.066, 9.66, 16.03], [5.704, 3.672, 15.576], [5.801, 7.808, 15.026], [8.433, 7.483, 10.548]]}, "run_times": ["melt and quench of 2 cells with the learned potential PET-MAD, 64 runs (160 atoms): 1,997 to 6,272 s each on 4 vCPUs (AMD EPYC, Intel Xeon).", "r²SCAN relaxation in VASP, 124 runs (160 atoms): 859 to 5,820 s each on 16 vCPUs (AMD EPYC, Intel Xeon).", "HSE06 single point in VASP, 4 runs (160 atoms): 1,174 to 1,704 s each on 16 vCPUs (AMD EPYC).", "r²SCAN relaxation in VASP, with no result as it passed its time limit: 24,004 s on 16 vCPUs (AMD EPYC)."]}